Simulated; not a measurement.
{"formula": "Cs2Co2PdSe4", "space_group": "Fmmm", "property": "Bader charges", "method": {"name": "r²SCAN+rVV10, with Bader's analysis of the density", "program": "our DFT code", "known_error": "In our tests on over 100 crystals, our DFT code's and VASP's mean charges of an element differed by 0.01 e in the median, and by about 0.3 e at most, in perchlorates, where our DFT code's match a calculation with all the electrons."}, "notes": ["A Bader charge is not an oxidation state: in a salt it's usually smaller, and in an alloy it also counts how the atoms share the space.", "Our own script averages the atoms' charges, and gives any maximum of the density on a bond between two like atoms of a non-metal or metalloid to those atoms.", "The remaining notes are on the crystal's structure and ground state.", "r²SCAN's large moments can open a gap in a chalcogenide or pnictide of Fe, Co or Ni that is really a metal, as FeSe is, though a real gap may also be over twice as wide.", "r²SCAN+rVV10 can choose the wrong magnetic order, or give one to a crystal that really has none."], "caution": "The crystal's structure or ground state is in some doubt; see the notes after the results.", "structure": {"cell": {"a": 6.191, "b": 10.795, "c": 14.457}, "sites": [["Cs", "8i", 0, 0, 0.3386], ["Co", "8e", 0.25, 0.25, 0], ["Pd", "4a", 0, 0, 0], ["Se", "16m", 0, 0.1755, 0.1097]], "relaxed_in": "r²SCAN+rVV10", "starting_structure": "a calculated one, made by putting other elements into a structure from the Materials Project or the Crystallography Open Database and relaxing it with the learned potential PET-OMat"}, "values": {"mean_charges_e": {"Cs": 0.78, "Co": 0.51, "Pd": 0.02, "Se": -0.65}, "mean_basin_volumes_Å3": {"Cs": 35.7, "Co": 14.8, "Pd": 21.0, "Se": 29.9}}, "ground_state": {"method": "r²SCAN+rVV10", "program": "our DFT code", "energy_above_hull_meV_per_atom": 59, "magnetic_order": "antiferromagnetic"}, "notes_on_the_results": {"notes": ["The remaining notes are on the crystal's structure and ground state.", "Against the structure on which the magnetic orders were first compared, the lowest one's relaxation strains the crystal by up to 1.8%."]}, "run_times": {"this_property": ["Our DFT code, r²SCAN+rVV10 single point with Bader charges (9 atoms, 160 k-points, spin-polarised): 63 s on 16 vCPUs (Intel Xeon)."]}}